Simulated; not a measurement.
{"formula": "Gd2O2Se", "space_group": "P-3m1", "property": "magnetic ordering temperature, exchange couplings and magnons", "method": {"name": "r²SCAN fit to collinear orders' energies, with a classical Monte Carlo", "program": "The DFT code and UppASD 6.0.2", "known_error": "Our tests had too few crystals with such spins to give its error."}, "notes": ["The couplings are from the energies of collinear orders, with the relaxed crystal held. 16 runs were made, in cells of up to 20 atoms. The k-meshes have 30 to 144 points.", "The magnons are from linear spin-wave theory without anisotropy.", "The Curie–Weiss temperature is much rougher than an ordering temperature, and can have the wrong sign where couplings compete.", "A coupling's neighbours are the number of such pairs that an atom of its first site has, on average.", "The model lacks the coupling between spins two steps apart along a row of neighbours that repeats every 3.89 Å. Where other fits of ours had such a coupling, it made 23 of 149 otherwise stable orders unstable, so a spiral isn't ruled out for the crystal.", "With the same couplings, quantum spins S would have mean-field and Curie–Weiss temperatures (S + 1)/S times as large as these classical ones.", "The model leaves out the spins' dipolar energy, which matters where they order at a few kelvin.", "The remaining notes are on the crystal's structure and ground state.", "The gap in r²SCAN is typically 20 to 30% too narrow, by our tests.", "r²SCAN can choose the wrong magnetic order, or give one to a crystal that really has none."], "caution": "Some of these results are doubtful; see the notes after them.", "values": {"neel_temperature_K": 7.1, "mean_field_temperature_K": 13, "curie_weiss_temperature_K": -32, "model_keeps_the_order": true, "magnon_bandwidth_meV": 1.6, "fastest_magnon_speed_km_per_s": 0.73, "slowest_magnon_speed_km_per_s": 0.33, "mean_spins_with_what_they_induce_μB": {"Gd": 7.0}, "chief_couplings": [{"pair": "Gd–Gd", "distance_Å": 3.66, "neighbours": 3, "spins": "67% opposed", "J_meV": -0.88}, {"pair": "Gd–Gd", "distance_Å": 3.89, "neighbours": 6, "spins": "67% opposed", "J_meV": -0.6}, {"pair": "Gd–Gd", "distance_Å": 4.58, "neighbours": 3, "spins": "33% opposed", "J_meV": -0.19}, {"pair": "Gd–Gd", "distance_Å": 5.34, "neighbours": 3, "spins": "parallel", "J_meV": -0.02}, {"pair": "Gd–Gd", "distance_Å": 6.01, "neighbours": 3, "spins": "opposed", "J_meV": -0.49}]}, "structure": {"cell": {"a": 3.891, "c": 6.878}, "sites": [["Gd", "2d", "1/3", "2/3", 0.2898], ["O", "2d", "1/3", "2/3", 0.6251], ["Se", "1a", 0, 0, 0]], "relaxed_in": "r²SCAN", "starting_structure": "a measured one from the Crystallography Open Database"}, "ground_state": {"method": "r²SCAN", "program": "dft", "energy_above_hull_meV_per_atom": 0, "magnetic_order": "antiferromagnetic"}, "notes_on_the_results": {"notes": ["They are fitted to E = −Σ J e·e over pairs of unit vectors, so a positive J favours parallel spins. There are 7 couplings, out to 6.7 Å, which take in those of longer bonds. Of the couplings, 2 are too small to tell from none, and taken as none. The fit misses the energies by 0.01 meV per spin, where those energies span 5.8 meV per spin.", "All of one atom's couplings add up to: Gd +3.32 meV. In such a sum each counts as positive where it favours this order. In the model, parallel spins lie 5.8 meV per spin above this order, with the structure held.", "In the model this order is stable against every small turn, so no spiral, canting or other order lies lower.", "Couplings that oppose this order cancel 43% of those that favour it. The Monte Carlo's figure is sensitive to errors in that share.", "The remaining notes are on the crystal's structure and ground state.", "Learned potentials relaxed some other structures of this formula and put them higher, and DFT didn't calculate them, so one may still be lower."]}, "run_times": {"this_property": ["r²SCAN single point, 13 runs (spin-polarised): from 11 s (10 atoms, 48 k-points) to 24 s (20 atoms, 30 k-points) on 4 vCPUs (AMD EPYC), summing to 3.2 min.", "r²SCAN single point, 3 runs (20 atoms, 36 k-points, spin-polarised): 9 to 11 s each on 16 vCPUs (AMD EPYC), summing to 31 s.", "UppASD, classical Heisenberg Monte Carlo temperature scan with the model's ground state and spin waves (4 spins and 36 couplings per cell, supercells of some thousands of spins): 25 s on 16 vCPUs (AMD EPYC).", "Together these used 28 vCPU-minutes."]}}